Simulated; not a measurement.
{"formula": "Fe2Cr3O12", "space_group": "Pbcn", "property": "relaxed structure and formation energy", "method": {"name": "r²SCAN+U (U = 2.5 eV on Fe and 1 eV on Cr)", "program": "dft", "known_error": "On oxides and halides with a U in our tests, it missed measured formation enthalpies by 0.03 eV per atom and volumes by 1% on average. Its competing phases and elements may have used any of our builds. Put on one zero, their energies agreed within 0.13 meV per atom in nine of ten, but about one magnetic run in fifty ended in another state."}, "notes": ["A learned potential took the relaxation's first steps, and DFT finished it. No distortion of lower symmetry was looked for, except any that an order of spins or orbitals brings, so the crystal may be unstable against one.", "The hull is built from a list of measured and predicted phases of these elements, in the same method. Most of those were relaxed by a learned potential and then loosely by DFT, which in a few left the potential's cell as it was.", "The energies of the metals with a U, and of O₂, F₂ and Cl₂, each have a shift that is fitted to measured formation enthalpies.", "A label such as Cr1 counts that element's sites, in the structure's order.", "The formation energy is relative to Fe's fitted energy, Cr's fitted energy and O₂'s fitted energy.", "Our list of phases has no other structure of this formula, so none was compared.", "The relaxed crystal is itself among the listed phases, one from the Materials Project.", "In our tests on oxides, the gap in r²SCAN with a U missed measured ones by 0.5 eV on average, and was about as often too wide as too narrow.", "r²SCAN+U can choose the wrong magnetic order, or give one to a crystal that really has none."], "structure": {"cell": {"a": 12.29, "b": 8.983, "c": 9.025}, "sites": [["Fe", "8d", 0.1202, 0.2509, 0.0399], ["Cr", "4c", 0, 0.526, 0.25], ["Cr", "8d", 0.1469, 0.0961, 0.3794], ["O", "8d", 0.0264, 0.1643, 0.4127], ["O", "8d", 0.0529, 0.3701, 0.8802], ["O", "8d", 0.0951, 0.4192, 0.1803], ["O", "8d", 0.1457, 0.0854, 0.9004], ["O", "8d", 0.1815, 0.1336, 0.2079], ["O", "8d", 0.2345, 0.1699, 0.495]], "relaxed_in": "r²SCAN+U (U = 2.5 eV on Fe and 1 eV on Cr)", "before_relaxation": {"source": "a calculated one from the Alexandria database", "space_group": "Pbcn", "cell": {"a": 12.604, "b": 9.105, "c": 9.188}, "sites": [["Fe", "8d", 0.1194, 0.2502, 0.0384], ["Cr", "4c", 0, 0.5298, 0.25], ["Cr", "8d", 0.1461, 0.102, 0.3838], ["O", "8d", 0.0274, 0.1699, 0.4218], ["O", "8d", 0.0608, 0.365, 0.8719], ["O", "8d", 0.0897, 0.4235, 0.169], ["O", "8d", 0.1458, 0.0796, 0.9061], ["O", "8d", 0.1756, 0.1387, 0.2109], ["O", "8d", 0.2354, 0.1767, 0.4951]]}}, "values": {"formation_energy_eV_per_atom": -1.631, "energy_above_hull_meV_per_atom": 0, "band_gap_eV": 2.26, "gap_is_direct": false, "least_direct_gap_eV": 2.28, "density_g_per_cm3": 3.06, "volume_Å3_per_atom": 14.65, "magnetic_order": "antiferromagnetic", "kind_of_order_is_decided_in_this_method": true, "net_moment_μB_per_formula_unit": 0.0, "dimensions_of_bonding": 3, "is_polar": false, "nearest_neighbours_Å": {"Cr–O": 1.63, "Fe–O": 1.96}, "neighbours": {"Fe": "6 O at 1.96 to 2.01 Å [FeO₆ octahedron]", "Cr1 and Cr2": "4 O at 1.63 to 1.64 Å [CrO₄ tetrahedron]", "O1, O2, O3, O4, O5 and O6": "1 Cr at 1.63 to 1.64 Å and 1 Fe at 1.96 to 2.01 Å (Cr–O–Fe 137 to 178°)"}, "shortest_distances_of_other_pairs_Å": {"Fe–Cr": 3.38}, "lowest_mixture_of_other_formulas": [{"formula": "Cr5O12", "space_group": "Pbcn", "share_of_atoms": 0.6, "formation_energy_eV_per_atom": -1.84, "structure_is_from": "the Materials Project"}, {"formula": "Fe2O3", "space_group": "R-3c", "share_of_atoms": 0.294, "formation_energy_eV_per_atom": -1.703, "structure_is_from": "the Materials Project"}, {"formula": "O2", "share_of_atoms": 0.106}], "energy_above_that_mixture_meV_per_atom": -26}, "notes_on_the_results": {"notes": ["Through its 6 O, Fe shares corners with 6 Cr. Through its 4 O, each Cr shares corners with 4 Fe.", "Occupations of the d shells' natural orbitals, out of 1 for each spin, with U = 1 eV on Cr and 2.5 eV on Fe: Fe, majority 0.99 × 3, 0.98 × 2 and minority 0.23, 0.22, 0.10 × 3; Cr1, 0.44 × 3, 0.43, 0.41 in both spins; Cr2, 0.44 × 2, 0.43, 0.42 × 2 in both spins.", "The band gap is indirect, from Γ to a point near k = (0, 0.33, 0). At their nearest, the two edges' k-points lie 0.23 Å⁻¹ apart. The least direct gap lies at Γ. Here k is in the reciprocal axes of the conventional cell."]}, "run_times": {"relaxation_and_ground_state": ["The learned potential PET-OMat, first guess at the structure, which DFT may not use (68 atoms): 18 s on 4 vCPUs (AMD EPYC).", "r²SCAN+U single point, 37 runs: from 16 s (68 atoms, 18 k-points, spin-polarised, light settings) to 2.5 min (68 atoms, 36 k-points, spin-polarised) on 16 vCPUs, summing to 37 min.", "r²SCAN+U relaxation (68 atoms, 12 k-points, spin-polarised, 7 steps): 2.4 min on 16 vCPUs (Intel Xeon).", "r²SCAN+U single point with band energies, 2 runs (68 atoms, 36 k-points, spin-polarised): 3.0 min (bands at 18 k-points) and 5.6 min (bands at 48 k-points) on 16 vCPUs (Intel Xeon).", "Together these used 13 vCPU-hours."]}}